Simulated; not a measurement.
{"material": "amorphous Ta₀.₉Ca₀.₁O₂.₃₅ on GaN", "family": "amorphous insulators on GaN and silicon carbide", "design": {"channel": "GaN", "host": "Ta", "guest": "Ca", "share": 0.1, "nitrogen": 0}, "what": "one periodic stack of amorphous Ta₀.₉Ca₀.₁O₂.₃₅ and GaN(0001), with two interfaces", "formula": "Ca3Ga120Ta28H18N120O82", "method": "Quenched from the melt with the learned potential PET-MAD, and partly relaxed in r²SCAN with the channel's inner planes held. The barriers use this stack's line-up, HSE06 edges for the channel, and dielectric-dependent PBE0 edges for the vibrating glass. The channel is two mirrored halves, whose backs are capped with hydrogen and face each other across a gap.", "check_against_measurements": {"summary": "Barriers for holes were compared with 18 photoemission values from three groups, mostly of simple oxides on GaN. A change of insulator within one group's values was 0.63 eV off, against 1.03 eV for predicting no change, but among the metal oxides alone it was hardly better than predicting no change. Barriers for electrons failed the same check (1.6 eV off, no better than no change), and oxynitrides, the interface's own dipole and the other properties are unchecked.", "properties": {"barrier for holes": {"bar": "missed, with an error in a change of 0.63 eV, where 0.5 was allowed and predicting no change gives 1.03", "least_change_taken_as_resolved": "0.65 eV"}}, "failed": {"barrier for electrons": "an error in a change of 1.63 eV, against a bar of 0.50 and 1.60 for predicting no change"}}, "known_limit": "Against 12 measured cases on GaN and SiC, ten of this method's conduction edges were within about 0.8 eV, as often high as low. MgO's was about 3 eV too low, and that of an oxide of Al and Ti 1.5 eV too high. So a change in the barrier for electrons between insulators was no better than predicting none.", "caveats": ["By our own rule, a cell is partly crystallised if its cations' strongest Bragg peak is over half a perfect crystal's. Glassy ones have 0.15 to 0.4 of it, and some lie between.", "The hybrid's gaps of these glasses can miss those of real films by about 2 eV either way. Silica's is 9.9 eV against a measured 8.9 (Afanas'ev and Stesmans, 2000), and MgO's barriers on GaN are 2.3 eV for holes and 0.1 for electrons, against a measured 1.2 and 2.8 (Supardan and colleagues, 2019)."], "against_photoemission": "This very pair wasn't compared. In the check's Ta₂O₅ on GaN, the insulator's conduction edge over the channel's valence edge is 0.78 eV above one group's measured value, and the barrier for holes is 0.44 eV above one group's measured value. This design may miss by another amount.", "quench_ps": 13.8, "partly_crystallised": false, "strongest_bragg_peak_of_the_cations": 0.225, "barriers_ev": {"electrons": 1.196, "holes": 1.377}, "r2scan_gap_at_one_k_point_ev": 2.321, "largest_force_left_ev_angstrom": 0.085, "structure_from_learned_potential": {"lattice_angstrom": [[9.567, 5.524, 0.0], [-9.567, 5.524, 0.0], [0.0, 0.0, 46.405]], "sites_fractional": [["Ga", 0.9984, 0.5009, 0.6046], ["Ga", 0.1642, 0.833, 0.6039], ["Ga", 0.9904, 0.9976, 0.6062], ["Ga", 0.1625, 0.3344, 0.604], ["Ga", 0.3309, 0.6673, 0.6039], ["Ga", 0.3254, 0.1654, 0.6046], ["Ga", 0.4949, 0.4996, 0.6026], ["Ga", 0.6615, 0.8298, 0.6034], ["Ga", 0.4973, 0.9969, 0.6044], ["Ga", 0.6644, 0.3315, 0.604], ["Ga", 0.8277, 0.6651, 0.6036], ["Ga", 0.8277, 0.1633, 0.6039], ["N", 0.1638, 0.6675, 0.5901], ["N", 0.3309, 0.0019, 0.5911], ["N", 0.1577, 0.1642, 0.5912], ["N", 0.3295, 0.5001, 0.59], ["N", 0.4968, 0.8314, 0.5899], ["N", 0.4954, 0.3305, 0.5909], ["N", 0.6614, 0.6642, 0.5896], ["N", 0.8285, 0.9978, 0.5899], ["N", 0.6621, 0.165, 0.5909], ["N", 0.8316, 0.4989, 0.5907], ["N", 0.9964, 0.8333, 0.5918], ["N", 0.9946, 0.3314, 0.5911], ["Ga", 0.1664, 0.6668, 0.5485], ["Ga", 0.3333, 0.0005, 0.5489], ["Ga", 0.1651, 0.166, 0.549], ["Ga", 0.3329, 0.5003, 0.5482], ["Ga", 0.4998, 0.833, 0.5484], ["Ga", 0.4994, 0.3326, 0.5487], ["Ga", 0.6661, 0.6667, 0.5481], ["Ga", 0.8333, 0.9998, 0.5485], ["Ga", 0.6661, 0.1662, 0.5487], ["Ga", 0.8336, 0.4999, 0.5487], ["Ga", 0.9997, 0.8339, 0.5491], ["Ga", 0.9993, 0.333, 0.5488], ["N", 0.0, 0.5, 0.5349], ["N", 0.1667, 0.8333, 0.5349], ["N", 0.0, 0.0, 0.5349], ["N", 0.1667, 0.3333, 0.5349], ["N", 0.3333, 0.6667, 0.5349], ["N", 0.3333, 0.1667, 0.5349], ["N", 0.5, 0.5, 0.5349], ["N", 0.6667, 0.8333, 0.5349], ["N", 0.5, 0.0, 0.5349], ["N", 0.6667, 0.3333, 0.5349], ["N", 0.8333, 0.6667, 0.5349], ["N", 0.8333, 0.1667, 0.5349], ["Ga", 0.0, 0.5, 0.4927], ["Ga", 0.1667, 0.8333, 0.4927], ["Ga", 0.0, 0.0, 0.4927], ["Ga", 0.1667, 0.3333, 0.4927], ["Ga", 0.3333, 0.6667, 0.4927], ["Ga", 0.3333, 0.1667, 0.4927], ["Ga", 0.5, 0.5, 0.4927], ["Ga", 0.6667, 0.8333, 0.4927], ["Ga", 0.5, 0.0, 0.4927], ["Ga", 0.6667, 0.3333, 0.4927], ["Ga", 0.8333, 0.6667, 0.4927], ["Ga", 0.8333, 0.1667, 0.4927], ["N", 0.1667, 0.6667, 0.4789], ["N", 0.3333, 1.0, 0.4789], ["N", 0.1667, 0.1667, 0.4789], ["N", 0.3333, 0.5, 0.4789], ["N", 0.5, 0.8333, 0.4789], ["N", 0.5, 0.3333, 0.4789], ["N", 0.6667, 0.6667, 0.4789], ["N", 0.8333, 1.0, 0.4789], ["N", 0.6667, 0.1667, 0.4789], ["N", 0.8333, 0.5, 0.4789], ["N", 0.0, 0.8333, 0.4789], ["N", 1.0, 0.3333, 0.4789], ["Ga", 0.1667, 0.6667, 0.4367], ["Ga", 0.3333, 1.0, 0.4367], ["Ga", 0.1667, 0.1667, 0.4367], ["Ga", 0.3333, 0.5, 0.4367], ["Ga", 0.5, 0.8333, 0.4367], ["Ga", 0.5, 0.3333, 0.4367], ["Ga", 0.6667, 0.6667, 0.4367], ["Ga", 0.8333, 1.0, 0.4367], ["Ga", 0.6667, 0.1667, 0.4367], ["Ga", 0.8333, 0.5, 0.4367], ["Ga", 0.0, 0.8333, 0.4367], ["Ga", 1.0, 0.3333, 0.4367], ["N", 0.0, 0.5, 0.4229], ["N", 0.1667, 0.8333, 0.4229], ["N", 0.0, 0.0, 0.4229], ["N", 0.1667, 0.3333, 0.4229], ["N", 0.3333, 0.6667, 0.4229], ["N", 0.3333, 0.1667, 0.4229], ["N", 0.5, 0.5, 0.4229], ["N", 0.6667, 0.8333, 0.4229], ["N", 0.5, 0.0, 0.4229], ["N", 0.6667, 0.3333, 0.4229], ["N", 0.8333, 0.6667, 0.4229], ["N", 0.8333, 0.1667, 0.4229], ["Ga", 0.0, 0.5, 0.3808], ["Ga", 0.1667, 0.8333, 0.3808], ["Ga", 0.0, 0.0, 0.3808], ["Ga", 0.1667, 0.3333, 0.3808], ["Ga", 0.3333, 0.6667, 0.3808], ["Ga", 0.3333, 0.1667, 0.3808], ["Ga", 0.5, 0.5, 0.3808], ["Ga", 0.6667, 0.8333, 0.3808], ["Ga", 0.5, 0.0, 0.3808], ["Ga", 0.6667, 0.3333, 0.3808], ["Ga", 0.8333, 0.6667, 0.3808], ["Ga", 0.8333, 0.1667, 0.3808], ["N", 0.1667, 0.6667, 0.367], ["N", 0.3333, 1.0, 0.367], ["N", 0.1667, 0.1667, 0.367], ["N", 0.3333, 0.5, 0.367], ["N", 0.5, 0.8333, 0.367], ["N", 0.5, 0.3333, 0.367], ["N", 0.6667, 0.6667, 0.367], ["N", 0.8333, 1.0, 0.367], ["N", 0.6667, 0.1667, 0.367], ["N", 0.8333, 0.5, 0.367], ["N", 0.0, 0.8333, 0.367], ["N", 1.0, 0.3333, 0.367], ["H", 0.3333, 1.0, 0.345], ["H", 0.1667, 0.1667, 0.345], ["H", 0.3333, 0.5, 0.345], ["H", 0.5, 0.8333, 0.345], ["H", 0.6667, 0.6667, 0.345], ["H", 0.6667, 0.1667, 0.345], ["H", 0.8333, 0.5, 0.345], ["H", 0.0, 0.8333, 0.345], ["H", 1.0, 0.3333, 0.345], ["Ga", 0.0034, 0.5017, 0.9993], ["Ga", 0.1687, 0.8345, 0.0009], ["Ga", 0.9987, 0.9985, 0.9993], ["Ga", 0.1676, 0.3285, 0.9992], ["Ga", 0.3319, 0.662, 0.0008], ["Ga", 0.3328, 0.1658, 0.0031], ["Ga", 0.4997, 0.4985, 0.0016], ["Ga", 0.6666, 0.8327, 0.0013], ["Ga", 0.496, 0.0004, 0.9988], ["Ga", 0.6688, 0.3346, 1.0], ["Ga", 0.8324, 0.6686, 0.9997], ["Ga", 0.8345, 0.1703, 0.9998], ["N", 0.167, 0.666, 0.0142], ["N", 0.3334, 0.9994, 0.0154], ["N", 0.1623, 0.1625, 0.0151], ["N", 0.3322, 0.4954, 0.0142], ["N", 0.4981, 0.833, 0.0128], ["N", 0.503, 0.3328, 0.0145], ["N", 0.6659, 0.6662, 0.015], ["N", 0.8345, 0.0036, 0.0134], ["N", 0.6648, 0.1658, 0.0132], ["N", 0.8364, 0.5023, 0.0132], ["N", 0.9994, 0.833, 0.0134], ["N", 0.0033, 0.3353, 0.0133], ["Ga", 0.1664, 0.6663, 0.0559], ["Ga", 0.3336, 0.9996, 0.0565], ["Ga", 0.1653, 0.166, 0.0563], ["Ga", 0.3328, 0.4987, 0.056], ["Ga", 0.4996, 0.8336, 0.0554], ["Ga", 0.501, 0.3333, 0.0563], ["Ga", 0.6669, 0.6666, 0.0563], ["Ga", 0.8343, 0.0012, 0.0556], ["Ga", 0.6661, 0.1663, 0.0554], ["Ga", 0.8342, 0.5006, 0.0555], ["Ga", 1.0, 0.8336, 0.0556], ["Ga", 0.0009, 0.3338, 0.0554], ["N", 0.0, 0.5, 0.0698], ["N", 0.1667, 0.8333, 0.0698], ["N", 0.0, 0.0, 0.0698], ["N", 0.1667, 0.3333, 0.0698], ["N", 0.3333, 0.6667, 0.0698], ["N", 0.3333, 0.1667, 0.0698], ["N", 0.5, 0.5, 0.0698], ["N", 0.6667, 0.8333, 0.0698], ["N", 0.5, 0.0, 0.0698], ["N", 0.6667, 0.3333, 0.0698], ["N", 0.8333, 0.6667, 0.0698], ["N", 0.8333, 0.1667, 0.0698], ["Ga", 0.0, 0.5, 0.1119], ["Ga", 0.1667, 0.8333, 0.1119], ["Ga", 0.0, 0.0, 0.1119], ["Ga", 0.1667, 0.3333, 0.1119], ["Ga", 0.3333, 0.6667, 0.1119], ["Ga", 0.3333, 0.1667, 0.1119], ["Ga", 0.5, 0.5, 0.1119], ["Ga", 0.6667, 0.8333, 0.1119], ["Ga", 0.5, 0.0, 0.1119], ["Ga", 0.6667, 0.3333, 0.1119], ["Ga", 0.8333, 0.6667, 0.1119], ["Ga", 0.8333, 0.1667, 0.1119], ["N", 0.1667, 0.6667, 0.1257], ["N", 0.3333, 1.0, 0.1257], ["N", 0.1667, 0.1667, 0.1257], ["N", 0.3333, 0.5, 0.1257], ["N", 0.5, 0.8333, 0.1257], ["N", 0.5, 0.3333, 0.1257], ["N", 0.6667, 0.6667, 0.1257], ["N", 0.8333, 1.0, 0.1257], ["N", 0.6667, 0.1667, 0.1257], ["N", 0.8333, 0.5, 0.1257], ["N", 0.0, 0.8333, 0.1257], ["N", 1.0, 0.3333, 0.1257], ["Ga", 0.1667, 0.6667, 0.1679], ["Ga", 0.3333, 1.0, 0.1679], ["Ga", 0.1667, 0.1667, 0.1679], ["Ga", 0.3333, 0.5, 0.1679], ["Ga", 0.5, 0.8333, 0.1679], ["Ga", 0.5, 0.3333, 0.1679], ["Ga", 0.6667, 0.6667, 0.1679], ["Ga", 0.8333, 1.0, 0.1679], ["Ga", 0.6667, 0.1667, 0.1679], ["Ga", 0.8333, 0.5, 0.1679], ["Ga", 0.0, 0.8333, 0.1679], ["Ga", 1.0, 0.3333, 0.1679], ["N", 0.0, 0.5, 0.1817], ["N", 0.1667, 0.8333, 0.1817], ["N", 0.0, 0.0, 0.1817], ["N", 0.1667, 0.3333, 0.1817], ["N", 0.3333, 0.6667, 0.1817], ["N", 0.3333, 0.1667, 0.1817], ["N", 0.5, 0.5, 0.1817], ["N", 0.6667, 0.8333, 0.1817], ["N", 0.5, 0.0, 0.1817], ["N", 0.6667, 0.3333, 0.1817], ["N", 0.8333, 0.6667, 0.1817], ["N", 0.8333, 0.1667, 0.1817], ["Ga", 0.0, 0.5, 0.2239], ["Ga", 0.1667, 0.8333, 0.2239], ["Ga", 0.0, 0.0, 0.2239], ["Ga", 0.1667, 0.3333, 0.2239], ["Ga", 0.3333, 0.6667, 0.2239], ["Ga", 0.3333, 0.1667, 0.2239], ["Ga", 0.5, 0.5, 0.2239], ["Ga", 0.6667, 0.8333, 0.2239], ["Ga", 0.5, 0.0, 0.2239], ["Ga", 0.6667, 0.3333, 0.2239], ["Ga", 0.8333, 0.6667, 0.2239], ["Ga", 0.8333, 0.1667, 0.2239], ["N", 0.1667, 0.6667, 0.2377], ["N", 0.3333, 1.0, 0.2377], ["N", 0.1667, 0.1667, 0.2377], ["N", 0.3333, 0.5, 0.2377], ["N", 0.5, 0.8333, 0.2377], ["N", 0.5, 0.3333, 0.2377], ["N", 0.6667, 0.6667, 0.2377], ["N", 0.8333, 1.0, 0.2377], ["N", 0.6667, 0.1667, 0.2377], ["N", 0.8333, 0.5, 0.2377], ["N", 0.0, 0.8333, 0.2377], ["N", 1.0, 0.3333, 0.2377], ["H", 0.3333, 1.0, 0.2596], ["H", 0.1667, 0.1667, 0.2596], ["H", 0.3333, 0.5, 0.2596], ["H", 0.5, 0.8333, 0.2596], ["H", 0.6667, 0.6667, 0.2596], ["H", 0.6667, 0.1667, 0.2596], ["H", 0.8333, 0.5, 0.2596], ["H", 0.0, 0.8333, 0.2596], ["H", 1.0, 0.3333, 0.2596], ["Ta", 0.9904, 0.6347, 0.7736], ["O", 0.4817, 0.3528, 0.6876], ["O", 0.6676, 0.1265, 0.8486], ["O", 0.0227, 0.2482, 0.7493], ["O", 0.8733, 0.2635, 0.8033], ["Ta", 0.522, 0.5148, 0.7711], ["Ta", 0.3237, 0.9266, 0.9331], ["O", 0.8316, 0.2125, 0.9613], ["O", 0.0751, 0.4119, 0.8499], ["O", 0.5499, 0.4609, 0.8537], ["O", 0.7243, 0.2065, 0.907], ["O", 0.4017, 0.9288, 0.8371], ["Ta", 0.9055, 0.6748, 0.889], ["O", 0.7727, 0.0145, 0.7525], ["O", 0.7351, 0.5485, 0.6984], ["O", 0.2056, 0.1953, 0.6985], ["Ta", 0.3336, 0.6728, 0.7681], ["O", 0.1504, 0.6327, 0.7575], ["O", 0.0629, 0.6969, 0.8737], ["O", 0.4783, 0.7706, 0.7976], ["O", 0.2934, 0.0892, 0.8046], ["O", 0.9363, 0.1109, 0.695], ["O", 0.019, 0.3921, 0.696], ["O", 0.9579, 0.8422, 0.9082], ["O", 0.5998, 0.8757, 0.8583], ["Ta", 0.3257, 0.8585, 0.6669], ["O", 0.3169, 0.6695, 0.6434], ["O", 0.2352, 0.7349, 0.9167], ["O", 0.9938, 0.989, 0.9576], ["O", 0.6671, 0.3436, 0.6442], ["O", 0.9992, 0.017, 0.7847], ["Ta", 0.1731, 0.1493, 0.9387], ["Ta", 0.4569, 0.1157, 0.8227], ["Ta", 0.1651, 0.5246, 0.6687], ["O", 0.8986, 0.5446, 0.807], ["Ta", 0.7162, 0.4978, 0.83], ["O", 0.249, 0.4907, 0.904], ["Ta", 0.1011, 0.3064, 0.8888], ["O", 0.8085, 0.6609, 0.8547], ["O", 0.9659, 0.7906, 0.7603], ["Ca", 0.1161, 0.9758, 0.6765], ["O", 0.9585, 0.9866, 0.6461], ["Ca", 0.4074, 0.1813, 0.7218], ["O", 0.1595, 0.2908, 0.9603], ["O", 0.2894, 0.1755, 0.6439], ["Ca", 0.1966, 0.7213, 0.8382], ["O", 0.8132, 0.6763, 0.9602], ["O", 0.696, 0.6685, 0.9138], ["Ta", 0.422, 0.3221, 0.878], ["Ta", 0.0753, 0.2713, 0.7108], ["Ta", 0.8636, 0.2908, 0.8431], ["O", 0.0043, 0.3917, 0.9116], ["Ta", 0.8139, 0.8511, 0.9333], ["O", 0.3928, 0.4454, 0.8045], ["Ta", 0.6594, 0.5123, 0.938], ["O", 0.5531, 0.0614, 0.7958], ["O", 0.5202, 0.4916, 0.9625], ["O", 0.1898, 0.3698, 0.6436], ["O", 0.1803, 0.8475, 0.6441], ["O", 0.5449, 0.3732, 0.9093], ["Ta", 0.224, 0.4092, 0.8215], ["O", 0.7013, 0.3728, 0.9595], ["Ta", 0.6522, 0.4832, 0.6624], ["O", 0.5982, 0.3069, 0.8173], ["Ta", 0.6598, 0.8618, 0.73], ["O", 0.8006, 0.8351, 0.7083], ["Ta", 0.6547, 0.0209, 0.8877], ["O", 0.8573, 0.5465, 0.7451], ["O", 0.2632, 0.4396, 0.6934], ["O", 0.0238, 0.1497, 0.912], ["O", 0.7843, 0.6372, 0.6419], ["O", 0.2709, 0.2771, 0.9063], ["O", 0.4719, 0.0085, 0.9599], ["O", 0.2321, 0.5758, 0.8067], ["O", 0.4991, 0.3634, 0.7533], ["O", 0.2549, 0.3351, 0.8577], ["O", 0.19, 0.839, 0.9623], ["O", 0.7484, 0.9463, 0.9096], ["O", 0.0117, 0.7741, 0.7011], ["O", 0.3365, 0.9917, 0.6917], ["O", 0.1358, 0.8041, 0.7972], ["O", 0.2505, 0.0311, 0.918], ["O", 0.9047, 0.1837, 0.8697], ["Ta", 0.3204, 0.3277, 0.6679], ["O", 0.4871, 0.4807, 0.6434], ["Ta", 0.1362, 0.9651, 0.78], ["O", 0.6746, 0.5744, 0.7974], ["O", 0.7678, 0.9966, 0.8086], ["Ta", 0.7953, 0.9868, 0.6646], ["O", 0.8101, 0.4169, 0.8554], ["O", 0.8061, 0.1304, 0.6433], ["O", 0.353, 0.5279, 0.7562], ["O", 0.4828, 0.9574, 0.9035], ["O", 0.4793, 0.9646, 0.6432], ["Ta", 0.8579, 0.7029, 0.7217], ["Ta", 0.9123, 0.1285, 0.783], ["O", 0.6714, 0.8328, 0.6428], ["O", 0.414, 0.1675, 0.8615], ["O", 0.0258, 0.5075, 0.6436], ["Ta", 0.8331, 0.3365, 0.9346], ["O", 0.646, 0.9382, 0.695], ["O", 0.0123, 0.5003, 0.9586], ["O", 0.2323, 0.6884, 0.6911], ["O", 0.634, 0.6807, 0.7468], ["O", 0.2233, 0.0255, 0.7466], ["O", 0.0973, 0.2551, 0.8032], ["Ta", 0.5808, 0.9319, 0.8205], ["O", 0.8332, 0.5159, 0.9153], ["Ta", 0.1808, 0.5629, 0.9324], ["O", 0.3076, 0.6182, 0.9621], ["O", 0.4676, 0.8042, 0.7414], ["O", 0.3079, 0.1626, 0.9648], ["O", 0.696, 0.8411, 0.9628]]}, "structure_after_r2scan": {"lattice_angstrom": [[9.567, 5.524, 0.0], [-9.567, 5.524, 0.0], [0.0, 0.0, 46.405]], "sites_fractional": [["Ga", 0.9999, 0.5009, 0.6046], ["Ga", 0.1654, 0.8334, 0.6039], ["Ga", 0.9921, 0.9974, 0.6058], ["Ga", 0.1648, 0.335, 0.6042], ["Ga", 0.3324, 0.6675, 0.6041], ["Ga", 0.3271, 0.1663, 0.6048], ["Ga", 0.4978, 0.5006, 0.603], ["Ga", 0.6631, 0.8305, 0.6035], ["Ga", 0.4981, 0.9969, 0.6047], ["Ga", 0.6663, 0.3318, 0.6038], ["Ga", 0.8292, 0.6651, 0.6036], ["Ga", 0.8295, 0.1635, 0.6041], ["N", 0.1653, 0.6678, 0.5902], ["N", 0.3323, 0.0025, 0.5912], ["N", 0.1596, 0.1648, 0.5912], ["N", 0.332, 0.5006, 0.5902], ["N", 0.4981, 0.8319, 0.59], ["N", 0.4972, 0.3312, 0.591], ["N", 0.6633, 0.665, 0.5897], ["N", 0.8299, 0.9983, 0.5899], ["N", 0.6636, 0.1647, 0.5911], ["N", 0.8333, 0.4991, 0.5906], ["N", 0.9977, 0.8331, 0.5916], ["N", 0.9965, 0.3315, 0.5912], ["Ga", 0.1666, 0.6669, 0.5486], ["Ga", 0.3336, 0.0007, 0.549], ["Ga", 0.1652, 0.1662, 0.549], ["Ga", 0.3333, 0.5005, 0.5484], ["Ga", 0.4999, 0.8331, 0.5485], ["Ga", 0.4995, 0.3328, 0.5488], ["Ga", 0.6662, 0.6668, 0.5482], ["Ga", 0.8333, 0.9999, 0.5485], ["Ga", 0.6662, 0.1661, 0.5488], ["Ga", 0.8338, 0.5, 0.5487], ["Ga", 0.9998, 0.8338, 0.549], ["Ga", 0.9996, 0.333, 0.5489], ["N", 0.0, 0.5, 0.5349], ["N", 0.1667, 0.8333, 0.5349], ["N", 0.0, 0.0, 0.5349], ["N", 0.1667, 0.3333, 0.5349], ["N", 0.3333, 0.6667, 0.5349], ["N", 0.3333, 0.1667, 0.5349], ["N", 0.5, 0.5, 0.5349], ["N", 0.6667, 0.8333, 0.5349], ["N", 0.5, 0.0, 0.5349], ["N", 0.6667, 0.3333, 0.5349], ["N", 0.8333, 0.6667, 0.5349], ["N", 0.8333, 0.1667, 0.5349], ["Ga", 0.0, 0.5, 0.4927], ["Ga", 0.1667, 0.8333, 0.4927], ["Ga", 0.0, 0.0, 0.4927], ["Ga", 0.1667, 0.3333, 0.4927], ["Ga", 0.3333, 0.6667, 0.4927], ["Ga", 0.3333, 0.1667, 0.4927], ["Ga", 0.5, 0.5, 0.4927], ["Ga", 0.6667, 0.8333, 0.4927], ["Ga", 0.5, 0.0, 0.4927], ["Ga", 0.6667, 0.3333, 0.4927], ["Ga", 0.8333, 0.6667, 0.4927], ["Ga", 0.8333, 0.1667, 0.4927], ["N", 0.1667, 0.6667, 0.4789], ["N", 0.3333, 1.0, 0.4789], ["N", 0.1667, 0.1667, 0.4789], ["N", 0.3333, 0.5, 0.4789], ["N", 0.5, 0.8333, 0.4789], ["N", 0.5, 0.3333, 0.4789], ["N", 0.6667, 0.6667, 0.4789], ["N", 0.8333, 1.0, 0.4789], ["N", 0.6667, 0.1667, 0.4789], ["N", 0.8333, 0.5, 0.4789], ["N", 0.0, 0.8333, 0.4789], ["N", 1.0, 0.3333, 0.4789], ["Ga", 0.1667, 0.6667, 0.4367], ["Ga", 0.3333, 1.0, 0.4367], ["Ga", 0.1667, 0.1667, 0.4367], ["Ga", 0.3333, 0.5, 0.4367], ["Ga", 0.5, 0.8333, 0.4367], ["Ga", 0.5, 0.3333, 0.4367], ["Ga", 0.6667, 0.6667, 0.4367], ["Ga", 0.8333, 1.0, 0.4367], ["Ga", 0.6667, 0.1667, 0.4367], ["Ga", 0.8333, 0.5, 0.4367], ["Ga", 0.0, 0.8333, 0.4367], ["Ga", 1.0, 0.3333, 0.4367], ["N", 0.0, 0.5, 0.4229], ["N", 0.1667, 0.8333, 0.4229], ["N", 0.0, 0.0, 0.4229], ["N", 0.1667, 0.3333, 0.4229], ["N", 0.3333, 0.6667, 0.4229], ["N", 0.3333, 0.1667, 0.4229], ["N", 0.5, 0.5, 0.4229], ["N", 0.6667, 0.8333, 0.4229], ["N", 0.5, 0.0, 0.4229], ["N", 0.6667, 0.3333, 0.4229], ["N", 0.8333, 0.6667, 0.4229], ["N", 0.8333, 0.1667, 0.4229], ["Ga", 0.0, 0.5, 0.3808], ["Ga", 0.1667, 0.8333, 0.3808], ["Ga", 0.0, 0.0, 0.3808], ["Ga", 0.1667, 0.3333, 0.3808], ["Ga", 0.3333, 0.6667, 0.3808], ["Ga", 0.3333, 0.1667, 0.3808], ["Ga", 0.5, 0.5, 0.3808], ["Ga", 0.6667, 0.8333, 0.3808], ["Ga", 0.5, 0.0, 0.3808], ["Ga", 0.6667, 0.3333, 0.3808], ["Ga", 0.8333, 0.6667, 0.3808], ["Ga", 0.8333, 0.1667, 0.3808], ["N", 0.1667, 0.6667, 0.367], ["N", 0.3333, 1.0, 0.367], ["N", 0.1667, 0.1667, 0.367], ["N", 0.3333, 0.5, 0.367], ["N", 0.5, 0.8333, 0.367], ["N", 0.5, 0.3333, 0.367], ["N", 0.6667, 0.6667, 0.367], ["N", 0.8333, 1.0, 0.367], ["N", 0.6667, 0.1667, 0.367], ["N", 0.8333, 0.5, 0.367], ["N", 0.0, 0.8333, 0.367], ["N", 1.0, 0.3333, 0.367], ["H", 0.3333, 1.0, 0.345], ["H", 0.1667, 0.1667, 0.345], ["H", 0.3333, 0.5, 0.345], ["H", 0.5, 0.8333, 0.345], ["H", 0.6667, 0.6667, 0.345], ["H", 0.6667, 0.1667, 0.345], ["H", 0.8333, 0.5, 0.345], ["H", 0.0, 0.8333, 0.345], ["H", 1.0, 0.3333, 0.345], ["Ga", 0.0066, 0.5037, 0.9994], ["Ga", 0.1713, 0.8362, 0.0007], ["Ga", 0.0016, 0.0003, 0.9993], ["Ga", 0.1698, 0.3299, 0.9991], ["Ga", 0.3349, 0.6634, 0.001], ["Ga", 0.3355, 0.1674, 0.0033], ["Ga", 0.5027, 0.5002, 0.0016], ["Ga", 0.6695, 0.8343, 0.0011], ["Ga", 0.4988, 0.002, 0.9992], ["Ga", 0.6715, 0.3361, 0.0002], ["Ga", 0.8353, 0.6702, 0.0001], ["Ga", 0.837, 0.1717, 0.0], ["N", 0.1701, 0.6681, 0.014], ["N", 0.3358, 0.0008, 0.0153], ["N", 0.1647, 0.1641, 0.0149], ["N", 0.3347, 0.4963, 0.0141], ["N", 0.5012, 0.8345, 0.0128], ["N", 0.5059, 0.3346, 0.0145], ["N", 0.6686, 0.6679, 0.0149], ["N", 0.8372, 0.0049, 0.0134], ["N", 0.6676, 0.1676, 0.0133], ["N", 0.8392, 0.5037, 0.0133], ["N", 0.0025, 0.8351, 0.0134], ["N", 0.0059, 0.3369, 0.0134], ["Ga", 0.1667, 0.6666, 0.0559], ["Ga", 0.3337, 0.9997, 0.0565], ["Ga", 0.1655, 0.1663, 0.0562], ["Ga", 0.333, 0.4988, 0.056], ["Ga", 0.5001, 0.8338, 0.0555], ["Ga", 0.5013, 0.3337, 0.0563], ["Ga", 0.6671, 0.6668, 0.0563], ["Ga", 0.8346, 0.0013, 0.0556], ["Ga", 0.6664, 0.1666, 0.0556], ["Ga", 0.8345, 0.5009, 0.0556], ["Ga", 0.0004, 0.8339, 0.0556], ["Ga", 0.0013, 0.3341, 0.0554], ["N", 0.0, 0.5, 0.0698], ["N", 0.1667, 0.8333, 0.0698], ["N", 0.0, 0.0, 0.0698], ["N", 0.1667, 0.3333, 0.0698], ["N", 0.3333, 0.6667, 0.0698], ["N", 0.3333, 0.1667, 0.0698], ["N", 0.5, 0.5, 0.0698], ["N", 0.6667, 0.8333, 0.0698], ["N", 0.5, 0.0, 0.0698], ["N", 0.6667, 0.3333, 0.0698], ["N", 0.8333, 0.6667, 0.0698], ["N", 0.8333, 0.1667, 0.0698], ["Ga", 0.0, 0.5, 0.1119], ["Ga", 0.1667, 0.8333, 0.1119], ["Ga", 0.0, 0.0, 0.1119], ["Ga", 0.1667, 0.3333, 0.1119], ["Ga", 0.3333, 0.6667, 0.1119], ["Ga", 0.3333, 0.1667, 0.1119], ["Ga", 0.5, 0.5, 0.1119], ["Ga", 0.6667, 0.8333, 0.1119], ["Ga", 0.5, 0.0, 0.1119], ["Ga", 0.6667, 0.3333, 0.1119], ["Ga", 0.8333, 0.6667, 0.1119], ["Ga", 0.8333, 0.1667, 0.1119], ["N", 0.1667, 0.6667, 0.1257], ["N", 0.3333, 1.0, 0.1257], ["N", 0.1667, 0.1667, 0.1257], ["N", 0.3333, 0.5, 0.1257], ["N", 0.5, 0.8333, 0.1257], ["N", 0.5, 0.3333, 0.1257], ["N", 0.6667, 0.6667, 0.1257], ["N", 0.8333, 1.0, 0.1257], ["N", 0.6667, 0.1667, 0.1257], ["N", 0.8333, 0.5, 0.1257], ["N", 0.0, 0.8333, 0.1257], ["N", 1.0, 0.3333, 0.1257], ["Ga", 0.1667, 0.6667, 0.1679], ["Ga", 0.3333, 1.0, 0.1679], ["Ga", 0.1667, 0.1667, 0.1679], ["Ga", 0.3333, 0.5, 0.1679], ["Ga", 0.5, 0.8333, 0.1679], ["Ga", 0.5, 0.3333, 0.1679], ["Ga", 0.6667, 0.6667, 0.1679], ["Ga", 0.8333, 1.0, 0.1679], ["Ga", 0.6667, 0.1667, 0.1679], ["Ga", 0.8333, 0.5, 0.1679], ["Ga", 0.0, 0.8333, 0.1679], ["Ga", 1.0, 0.3333, 0.1679], ["N", 0.0, 0.5, 0.1817], ["N", 0.1667, 0.8333, 0.1817], ["N", 0.0, 0.0, 0.1817], ["N", 0.1667, 0.3333, 0.1817], ["N", 0.3333, 0.6667, 0.1817], ["N", 0.3333, 0.1667, 0.1817], ["N", 0.5, 0.5, 0.1817], ["N", 0.6667, 0.8333, 0.1817], ["N", 0.5, 0.0, 0.1817], ["N", 0.6667, 0.3333, 0.1817], ["N", 0.8333, 0.6667, 0.1817], ["N", 0.8333, 0.1667, 0.1817], ["Ga", 0.0, 0.5, 0.2239], ["Ga", 0.1667, 0.8333, 0.2239], ["Ga", 0.0, 0.0, 0.2239], ["Ga", 0.1667, 0.3333, 0.2239], ["Ga", 0.3333, 0.6667, 0.2239], ["Ga", 0.3333, 0.1667, 0.2239], ["Ga", 0.5, 0.5, 0.2239], ["Ga", 0.6667, 0.8333, 0.2239], ["Ga", 0.5, 0.0, 0.2239], ["Ga", 0.6667, 0.3333, 0.2239], ["Ga", 0.8333, 0.6667, 0.2239], ["Ga", 0.8333, 0.1667, 0.2239], ["N", 0.1667, 0.6667, 0.2377], ["N", 0.3333, 1.0, 0.2377], ["N", 0.1667, 0.1667, 0.2377], ["N", 0.3333, 0.5, 0.2377], ["N", 0.5, 0.8333, 0.2377], ["N", 0.5, 0.3333, 0.2377], ["N", 0.6667, 0.6667, 0.2377], ["N", 0.8333, 1.0, 0.2377], ["N", 0.6667, 0.1667, 0.2377], ["N", 0.8333, 0.5, 0.2377], ["N", 0.0, 0.8333, 0.2377], ["N", 1.0, 0.3333, 0.2377], ["H", 0.3333, 1.0, 0.2596], ["H", 0.1667, 0.1667, 0.2596], ["H", 0.3333, 0.5, 0.2596], ["H", 0.5, 0.8333, 0.2596], ["H", 0.6667, 0.6667, 0.2596], ["H", 0.6667, 0.1667, 0.2596], ["H", 0.8333, 0.5, 0.2596], ["H", 0.0, 0.8333, 0.2596], ["H", 1.0, 0.3333, 0.2596], ["Ta", 0.0033, 0.6351, 0.7745], ["O", 0.4912, 0.3565, 0.6878], ["O", 0.6778, 0.1297, 0.8491], ["O", 0.0299, 0.2426, 0.7492], ["O", 0.8843, 0.2633, 0.8037], ["Ta", 0.5339, 0.5136, 0.7717], ["Ta", 0.3309, 0.93, 0.9333], ["O", 0.8374, 0.213, 0.9614], ["O", 0.087, 0.4139, 0.8501], ["O", 0.5584, 0.4598, 0.8541], ["O", 0.7348, 0.2114, 0.907], ["O", 0.4137, 0.9277, 0.8376], ["Ta", 0.9125, 0.6766, 0.8895], ["O", 0.7845, 0.0083, 0.754], ["O", 0.7527, 0.5454, 0.6981], ["O", 0.2178, 0.1995, 0.699], ["Ta", 0.3463, 0.673, 0.7687], ["O", 0.1621, 0.6296, 0.7583], ["O", 0.0706, 0.6988, 0.8746], ["O", 0.4958, 0.7722, 0.7976], ["O", 0.3064, 0.0877, 0.8054], ["O", 0.9492, 0.1066, 0.6944], ["O", 0.0226, 0.3867, 0.6959], ["O", 0.9679, 0.8446, 0.9087], ["O", 0.6117, 0.8785, 0.859], ["Ta", 0.3247, 0.8564, 0.6667], ["O", 0.3186, 0.6706, 0.6435], ["O", 0.2443, 0.7384, 0.9168], ["O", 0.001, 0.9928, 0.9578], ["O", 0.6725, 0.3424, 0.6439], ["O", 0.0135, 0.0184, 0.7872], ["Ta", 0.1823, 0.1539, 0.9387], ["Ta", 0.4701, 0.116, 0.8239], ["Ta", 0.1661, 0.5223, 0.6688], ["O", 0.9105, 0.5448, 0.8078], ["Ta", 0.7259, 0.4992, 0.8308], ["O", 0.2582, 0.4973, 0.9035], ["Ta", 0.1122, 0.3104, 0.889], ["O", 0.8177, 0.6641, 0.8548], ["O", 0.9798, 0.792, 0.7605], ["Ca", 0.119, 0.9794, 0.6771], ["O", 0.9617, 0.984, 0.6455], ["Ca", 0.4179, 0.1817, 0.722], ["O", 0.1649, 0.2944, 0.96], ["O", 0.2936, 0.1796, 0.6441], ["Ca", 0.2083, 0.7218, 0.8397], ["O", 0.8219, 0.6785, 0.9604], ["O", 0.7063, 0.6707, 0.9136], ["Ta", 0.4317, 0.3221, 0.8788], ["Ta", 0.0829, 0.2689, 0.7109], ["Ta", 0.8743, 0.2941, 0.8435], ["O", 0.0141, 0.3912, 0.9124], ["Ta", 0.8227, 0.8533, 0.9336], ["O", 0.4059, 0.4448, 0.8049], ["Ta", 0.6685, 0.5146, 0.9385], ["O", 0.5669, 0.0626, 0.7967], ["O", 0.5287, 0.495, 0.9626], ["O", 0.1959, 0.3725, 0.6437], ["O", 0.1802, 0.8485, 0.6441], ["O", 0.5563, 0.3753, 0.9097], ["Ta", 0.238, 0.4112, 0.8221], ["O", 0.7081, 0.3745, 0.9598], ["Ta", 0.6614, 0.4821, 0.6629], ["O", 0.6101, 0.3081, 0.8179], ["Ta", 0.6714, 0.8593, 0.7307], ["O", 0.8097, 0.831, 0.7083], ["Ta", 0.6646, 0.0249, 0.8882], ["O", 0.8701, 0.5474, 0.746], ["O", 0.2695, 0.4419, 0.6934], ["O", 0.0355, 0.148, 0.9108], ["O", 0.7887, 0.6366, 0.6419], ["O", 0.2838, 0.2869, 0.9075], ["O", 0.4775, 0.0099, 0.9602], ["O", 0.2501, 0.58, 0.8078], ["O", 0.5105, 0.3621, 0.7538], ["O", 0.265, 0.334, 0.8581], ["O", 0.1946, 0.8435, 0.9619], ["O", 0.7584, 0.9504, 0.9101], ["O", 0.0229, 0.7762, 0.7014], ["O", 0.3371, 0.9904, 0.6914], ["O", 0.1492, 0.8038, 0.7976], ["O", 0.2618, 0.0379, 0.9177], ["O", 0.9144, 0.1877, 0.8701], ["Ta", 0.33, 0.3336, 0.6681], ["O", 0.495, 0.4832, 0.6438], ["Ta", 0.1486, 0.9654, 0.7808], ["O", 0.6883, 0.5759, 0.7976], ["O", 0.7823, 0.9982, 0.81], ["Ta", 0.8009, 0.9869, 0.6645], ["O", 0.821, 0.4206, 0.8562], ["O", 0.812, 0.132, 0.6436], ["O", 0.3658, 0.5284, 0.7566], ["O", 0.4929, 0.9621, 0.9039], ["O", 0.48, 0.9646, 0.6434], ["Ta", 0.8695, 0.7012, 0.7222], ["Ta", 0.9244, 0.1276, 0.7841], ["O", 0.674, 0.8341, 0.6428], ["O", 0.4256, 0.1685, 0.8623], ["O", 0.0277, 0.5057, 0.6436], ["Ta", 0.8424, 0.3396, 0.9351], ["O", 0.6601, 0.9405, 0.6957], ["O", 0.02, 0.5029, 0.9588], ["O", 0.2317, 0.6865, 0.691], ["O", 0.6462, 0.678, 0.7468], ["O", 0.2351, 0.0294, 0.7474], ["O", 0.1108, 0.2608, 0.8028], ["Ta", 0.5934, 0.9319, 0.8211], ["O", 0.843, 0.5183, 0.9159], ["Ta", 0.1897, 0.5661, 0.9326], ["O", 0.3161, 0.6223, 0.9622], ["O", 0.4792, 0.802, 0.7414], ["O", 0.3162, 0.1664, 0.9649], ["O", 0.7029, 0.8418, 0.9627]]}, "definitions": "The barrier for holes is the channel's valence edge less the insulator's, and that for electrons is the insulator's conduction edge less the channel's. By our own rule, the glass's valence edge passes over one filled level for every 20 anions, which in oxides usually puts it 0.2 to 0.7 eV under the highest, and with nitrogen can put it further. Its conduction edge passes over up to as many empty levels that are spread over fewer than ten atoms.", "run_times": ["r²SCAN and HSE06 on the channel's crystal (4 atoms): 11 s on 16 vCPUs (Intel Xeon).", "melt, quench and vibrations of the glass with PET-MAD, 6 runs (97 atoms): 1,862 to 2,019 s each on 4 vCPUs (AMD EPYC).", "r²SCAN relaxation of the glass in the DFT code, 6 runs (97 atoms): 222 to 972 s each on 16 vCPUs (Intel Xeon).", "levels of the glass in the DFT code, once with HSE06 and twice with dielectric-dependent PBE0, 6 runs (97 atoms): 283 to 725 s each on 16 vCPUs (Intel Xeon).", "melt and quench of the insulator on the channel with PET-MAD, 10 runs (281 atoms): 801 to 2,322 s each on 16 vCPUs (AMD EPYC, Intel Xeon).", "r²SCAN relaxation of the stack in the DFT code, 10 runs (371 atoms): 545 to 1,282 s each on 16 vCPUs (Intel Xeon)."]}